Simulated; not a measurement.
{"series": "Core levels after adsorption of water and the alcohols, ROH, on bare amorphous InGaZnO₄", "what_changes": "the group R", "about": "These values are gathered from the members' own records, and the series may have further members that aren't given here. A pair of members is compared in the methods that have both. The methods disagree on it if two put it in opposite orders, each by more than any stated margin, and it's otherwise too close to tell if one is within that margin. Signs are counted likewise. A percentage is null where the mean size is within the margin. Agreement between methods doesn't show that they're right.", "quantities": [{"quantity": "O 1s binding energy from the clean face's vacuum level, in eV", "methods_and_checks": ["Plane-wave PAW DFT in VASP 6.6.1, as the difference of total energies with and without a core hole, corrected on a surface for the hole's periodic images. Each functional takes the same structure, which r²SCAN+rVV10 in our DFT code relaxed, mostly from a learned potential's proposal. Each element's binding energies are tied to one measured line, so the functionals' agreement on their size shows little, and it's their changes between members that test them. The runs have a frozen core, and on our test molecules r²SCAN's 2p shifts of Al, Si, P and S were on average 6 to 7% larger than all-electron PySCF's, by up to 0.6 eV, and some metals' were off by as large a share or more. A small shift whose initial- and final-state parts nearly cancel can be off by a larger one. A member with unlike atoms of an element gives the sort that its note names. Unless the quantity names an element, that atom can be of another element from one member to the next, as the one that binds comes first. Outside metals each face has its own zero, its vacuum level, so a change of binding energy between faces includes that of their potentials, and spectra wouldn't show it as it stands. Members can differ in their site and coverage, and their own records have the known errors."], "members": [{"member": "H2O", "note": "1s of O in H2O, bonded to 2 H, and to Zn of the surface; its sort is unchecked against measurements", "r²SCAN": 539.6, "HSE06": 539.64, "PBEsol": 539.46}, {"member": "MeOH", "note": "1s of O in MeOH, bonded to H and C, and to Zn of the surface; its sort is unchecked against measurements", "r²SCAN": 539.08, "HSE06": 539.14, "PBEsol": 539.05}, {"member": "EtOH", "note": "1s of O in EtOH, bonded to H and C, and to Zn of the surface; its sort is unchecked against measurements", "r²SCAN": 538.91, "HSE06": 538.95, "PBEsol": 538.87}, {"member": "iPrOH", "note": "1s of O in iPrOH, bonded to H and C, and to Zn of the surface; its sort is unchecked against measurements", "r²SCAN": 538.69, "HSE06": 538.74, "PBEsol": 538.66}], "agreement": {"margin": 0.1, "all methods": {"on_each_member's_sign": {"agree": 4, "disagree": 0}, "on_each_pair's_order": {"agree": 6, "disagree": 0}}, "HSE06 against r²SCAN": {"on_each_member's_sign": {"agree": 4, "disagree": 0}, "on_each_pair's_order": {"agree": 6, "disagree": 0}, "mean_difference": 0.0475, "mean_absolute_difference_as_percent_of_the_mean_size": 0.0, "mean_absolute_difference_in_changes_between_members_as_percent_of_their_mean_size": 2.4}, "PBEsol against r²SCAN": {"on_each_member's_sign": {"agree": 4, "disagree": 0}, "on_each_pair's_order": {"agree": 6, "disagree": 0}, "mean_difference": -0.06, "mean_absolute_difference_as_percent_of_the_mean_size": 0.0, "mean_absolute_difference_in_changes_between_members_as_percent_of_their_mean_size": 11.7}}}, {"quantity": "shift of the named atom's line from the free molecule's, in eV", "methods_and_checks": ["Plane-wave PAW DFT in VASP 6.6.1, as the difference of total energies with and without a core hole, corrected on a surface for the hole's periodic images. Each functional takes the same structure, which r²SCAN+rVV10 in our DFT code relaxed, mostly from a learned potential's proposal. Each element's binding energies are tied to one measured line, so the functionals' agreement on their size shows little, and it's their changes between members that test them. The runs have a frozen core, and on our test molecules r²SCAN's 2p shifts of Al, Si, P and S were on average 6 to 7% larger than all-electron PySCF's, by up to 0.6 eV, and some metals' were off by as large a share or more. A small shift whose initial- and final-state parts nearly cancel can be off by a larger one. A member with unlike atoms of an element gives the sort that its note names. Unless the quantity names an element, that atom can be of another element from one member to the next, as the one that binds comes first. Outside metals each face has its own zero, its vacuum level, so a change of binding energy between faces includes that of their potentials, and spectra wouldn't show it as it stands. Members can differ in their site and coverage, and their own records have the known errors."], "members": [{"member": "H2O", "note": "1s of O in H2O, bonded to 2 H, and to Zn of the surface; counted from free H2O's O bonded to 2 H; its sort is unchecked against measurements", "r²SCAN": -0.3, "HSE06": -0.26, "PBEsol": -0.44}, {"member": "MeOH", "note": "1s of O in MeOH, bonded to H and C, and to Zn of the surface; counted from free MeOH's O bonded to H and C; its sort is unchecked against measurements", "r²SCAN": -0.02, "HSE06": 0.04, "PBEsol": -0.13}, {"member": "EtOH", "note": "1s of O in EtOH, bonded to H and C, and to Zn of the surface; counted from free EtOH's O bonded to H and C; its sort is unchecked against measurements", "r²SCAN": 0.14, "HSE06": 0.19, "PBEsol": 0.04}, {"member": "iPrOH", "note": "1s of O in iPrOH, bonded to H and C, and to Zn of the surface; counted from free iPrOH's O bonded to H and C; its sort is unchecked against measurements", "r²SCAN": 0.2, "HSE06": 0.25, "PBEsol": 0.1}], "agreement": {"margin": 0.1, "all methods": {"on_each_member's_sign": {"agree": 1, "disagree": 0, "too_close_to_tell": 3}, "on_each_pair's_order": {"agree": 5, "disagree": 0, "too_close_to_tell": 1}}, "HSE06 against r²SCAN": {"on_each_member's_sign": {"agree": 3, "disagree": 0, "too_close_to_tell": 1}, "on_each_pair's_order": {"agree": 5, "disagree": 0, "too_close_to_tell": 1}, "mean_difference": 0.05, "mean_absolute_difference_as_percent_of_the_mean_size": 30.3, "mean_absolute_difference_in_changes_between_members_as_percent_of_their_mean_size": 3.6}, "PBEsol against r²SCAN": {"on_each_member's_sign": {"agree": 1, "disagree": 0, "too_close_to_tell": 3}, "on_each_pair's_order": {"agree": 5, "disagree": 0, "too_close_to_tell": 1}, "mean_difference": -0.113, "mean_absolute_difference_as_percent_of_the_mean_size": 68.2, "mean_absolute_difference_in_changes_between_members_as_percent_of_their_mean_size": 7.8}}}, {"quantity": "shift from the substrate's own line, of a surface atom that the species has changed, in eV", "methods_and_checks": ["Plane-wave PAW DFT in VASP 6.6.1, as the difference of total energies with and without a core hole, corrected on a surface for the hole's periodic images. Each functional takes the same structure, which r²SCAN+rVV10 in our DFT code relaxed, mostly from a learned potential's proposal. Each element's binding energies are tied to one measured line, so the functionals' agreement on their size shows little, and it's their changes between members that test them. The runs have a frozen core, and on our test molecules r²SCAN's 2p shifts of Al, Si, P and S were on average 6 to 7% larger than all-electron PySCF's, by up to 0.6 eV, and some metals' were off by as large a share or more. A small shift whose initial- and final-state parts nearly cancel can be off by a larger one. A member with unlike atoms of an element gives the sort that its note names. Unless the quantity names an element, that atom can be of another element from one member to the next, as the one that binds comes first. Outside metals each face has its own zero, its vacuum level, so a change of binding energy between faces includes that of their potentials, and spectra wouldn't show it as it stands. Members can differ in their site and coverage, and their own records have the known errors."], "members": [{"member": "H2O", "note": "2p3/2 of surface Zn bonded to 3 O, and to O of the species; its sort is unchecked against measurements", "r²SCAN": 0.43, "HSE06": 0.45, "PBEsol": 0.45}, {"member": "MeOH", "note": "2p3/2 of surface Zn bonded to 3 O, and to O of the species; its sort is unchecked against measurements", "r²SCAN": 0.33, "HSE06": 0.34, "PBEsol": 0.35}, {"member": "EtOH", "note": "2p3/2 of surface Zn bonded to 3 O, and to O of the species; its sort is unchecked against measurements", "r²SCAN": 0.33, "HSE06": 0.34, "PBEsol": 0.35}, {"member": "iPrOH", "note": "2p3/2 of surface Zn bonded to 3 O, and to O of the species; its sort is unchecked against measurements", "r²SCAN": 0.3, "HSE06": 0.31, "PBEsol": 0.31}], "agreement": {"margin": 0.1, "all methods": {"on_each_member's_sign": {"agree": 4, "disagree": 0}, "on_each_pair's_order": {"agree": 1, "disagree": 0, "too_close_to_tell": 5}}, "HSE06 against r²SCAN": {"on_each_member's_sign": {"agree": 4, "disagree": 0}, "on_each_pair's_order": {"agree": 1, "disagree": 0, "too_close_to_tell": 5}, "mean_difference": 0.0125, "mean_absolute_difference_as_percent_of_the_mean_size": 3.6, "mean_absolute_difference_in_changes_between_members_as_percent_of_their_mean_size": null}, "PBEsol against r²SCAN": {"on_each_member's_sign": {"agree": 4, "disagree": 0}, "on_each_pair's_order": {"agree": 1, "disagree": 0, "too_close_to_tell": 5}, "mean_difference": 0.0175, "mean_absolute_difference_as_percent_of_the_mean_size": 5.0, "mean_absolute_difference_in_changes_between_members_as_percent_of_their_mean_size": null}}}, {"quantity": "C 1s binding energy from the clean face's vacuum level, in eV", "methods_and_checks": ["Plane-wave PAW DFT in VASP 6.6.1, as the difference of total energies with and without a core hole, corrected on a surface for the hole's periodic images. Each functional takes the same structure, which r²SCAN+rVV10 in our DFT code relaxed, mostly from a learned potential's proposal. Each element's binding energies are tied to one measured line, so the functionals' agreement on their size shows little, and it's their changes between members that test them. The runs have a frozen core, and on our test molecules r²SCAN's 2p shifts of Al, Si, P and S were on average 6 to 7% larger than all-electron PySCF's, by up to 0.6 eV, and some metals' were off by as large a share or more. A small shift whose initial- and final-state parts nearly cancel can be off by a larger one. A member with unlike atoms of an element gives the sort that its note names. Unless the quantity names an element, that atom can be of another element from one member to the next, as the one that binds comes first. Outside metals each face has its own zero, its vacuum level, so a change of binding energy between faces includes that of their potentials, and spectra wouldn't show it as it stands. Members can differ in their site and coverage, and their own records have the known errors."], "members": [{"member": "MeOH", "note": "1s of C in MeOH, bonded to 3 H and O; its sort is unchecked against measurements", "r²SCAN": 292.7, "HSE06": 292.8, "PBEsol": 292.54}, {"member": "EtOH", "note": "1s of C in EtOH, bonded to 2 H, O and C; its sort is unchecked against measurements", "r²SCAN": 292.7, "HSE06": 292.81, "PBEsol": 292.58}, {"member": "iPrOH", "note": "1s of C in iPrOH, bonded to H, O and 2 C; its sort is unchecked against measurements", "r²SCAN": 292.61, "HSE06": 292.73, "PBEsol": 292.54}], "agreement": {"margin": 0.1, "all methods": {"on_each_member's_sign": {"agree": 3, "disagree": 0}, "on_each_pair's_order": {"agree": 0, "disagree": 0, "too_close_to_tell": 3}}, "HSE06 against r²SCAN": {"on_each_member's_sign": {"agree": 3, "disagree": 0}, "on_each_pair's_order": {"agree": 0, "disagree": 0, "too_close_to_tell": 3}, "mean_difference": 0.11, "mean_absolute_difference_as_percent_of_the_mean_size": 0.0, "mean_absolute_difference_in_changes_between_members_as_percent_of_their_mean_size": null}, "PBEsol against r²SCAN": {"on_each_member's_sign": {"agree": 3, "disagree": 0}, "on_each_pair's_order": {"agree": 0, "disagree": 0, "too_close_to_tell": 3}, "mean_difference": -0.117, "mean_absolute_difference_as_percent_of_the_mean_size": 0.0, "mean_absolute_difference_in_changes_between_members_as_percent_of_their_mean_size": null}}}]}